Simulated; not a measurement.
{"material": "amorphous Al₈₃Sc₁₇ oxynitride with 18% N", "family": "amorphous high-κ oxides", "design": {"base": "Al", "second": "Sc", "second_percent": 17, "third": null, "third_percent": 0, "fourth": null, "fourth_percent": 0, "nitrogen": 18}, "nominal_atomic_percent": {"Al": 34.93, "N": 10.42, "O": 47.49, "Sc": 7.15}, "method": "One cell of this glass, which learned potentials quenched from the melt and DFT then relaxed. One cell's values scatter about the glass's. Springs kept the hot anions from pairing. So fast a quench leaves more disorder than a real glass has, and the composition may really crystallise or unmix. VASP then calculated the cells in r²SCAN+rVV10 at one k-point, without spin. A cell counts as relaxed if no force is over 0.15 eV/Å. A learned potential proposes how the ions follow a strain or a field, and directions in which it slides are pinned. That can leave one cell's modulus a fifth too high. The moduli are Voigt's averages, an upper bound. Neighbours are counted within 1.32 times the cation's usual distance to its three nearest anions, and their means are over the cations. The mean bond length averages each kind of bond's median. The formation energy is from the elements' crystals and molecules, whose runs had their own cutoff and k-meshes, with no correction. The electrons' responses are plain r²SCAN's. The spectrum is of independent electrons on a finer mesh, with the empty bands raised by HSE06's shift. Tauc's line is fitted where α is 30,000 to 200,000 per cm, and no gap is given where it ends well below the cells' lowest transitions. The index is at 633 nm, from ε∞ in a finite field, with that spectrum's dispersion.", "check_against_measurements": {"summary": "Against measurements on dense films and bulk glasses of oxides and oxynitrides, this method's mean error, and its root-mean-square error in a change, were: density 1% low and 5% (45 cases); Young's modulus 18% low and 21% (29 cases); index 1% high and 3% (34 cases); dielectric constant κ 3% low and 37% (76 cases); Tauc gap 13% low and 23% (31 cases, and 1 with no value). Over amorphous materials of all sorts, they were 1% high and 2% for 50 bond lengths, and 1% high and 13% for 53 coordination numbers. No formation energy or thermal conductivity was compared.", "properties": {"density": {"bar": "met", "least_change_taken_as_resolved": "12%"}, "Young's modulus": {"bar": "missed, with an error in a change of 21% (23% among films), against a bar of 11% and 64% for predicting no change", "least_change_taken_as_resolved": "26%"}, "refractive index": {"bar": "missed, with an error in a change of 4.1% among films, against a bar of 3.5% and 19% for predicting no change", "least_change_taken_as_resolved": "7%"}, "dielectric constant κ": {"bar": "missed, with an error in a change of 37% (45% among films), against a bar of 15% and 90% for predicting no change", "least_change_taken_as_resolved": "57%"}, "Tauc gap": {"bar": "missed, with an error in a change of 23%, against a bar of 9% and 39% for predicting no change", "least_change_taken_as_resolved": "26%"}, "mean bond length": {"bar": "missed, with an error in a change of 2.7% among films, against a bar of 2% and 22% for predicting no change", "least_change_taken_as_resolved": "4%"}, "mean coordination number": {"bar": "missed, with an error in a change of 13% (15% among films), against a bar of 10% and 69% for predicting no change", "least_change_taken_as_resolved": "17%"}}}, "atoms_in_the_cell": {"Al": 35, "N": 10, "O": 48, "Sc": 7}, "density_g_per_cm3": 3.176, "youngs_modulus_gpa": 141.065, "mean_coordination": 4.571, "mean_bond_length_angstrom": 1.875, "formation_energy_ev_per_atom": -2.947, "static_dielectric_constant": 9.831, "refractive_index": 1.818, "tauc_gap_ev": 5.055, "bulk_modulus_gpa": 111.815, "shear_modulus_gpa": 54.688, "electronic_dielectric_constant": 3.23, "hse06_gap_between_levels_at_gamma_ev": 4.22, "failures": [], "structure_from_the_learned_potential": {"cubic_cell_side_angstrom": 10.434, "positions_angstrom": {"Al": [[4.89, 0.303, 1.798], [4.16, 6.268, 5.68], [4.775, 7.862, 0.197], [5.513, 0.305, 9.634], [5.087, 0.418, 6.661], [7.226, 8.94, 8.678], [7.321, 7.618, 5.703], [9.763, 5.213, 2.423], [8.947, 10.341, 6.004], [1.111, 1.533, 4.85], [1.329, 8.92, 1.393], [4.931, 7.931, 7.731], [8.945, 8.898, 3.463], [6.184, 4.223, 4.255], [6.786, 10.205, 3.921], [7.911, 0.056, 1.074], [0.932, 10.063, 7.742], [2.971, 4.101, 9.444], [5.346, 5.502, 9.598], [9.158, 7.684, 0.511], [0.935, 6.576, 5.126], [2.887, 1.763, 7.151], [3.103, 4.012, 4.77], [3.32, 8.089, 3.506], [2.125, 7.099, 8.326], [6.023, 7.228, 3.226], [0.355, 0.698, 2.23], [8.144, 2.782, 6.454], [5.306, 3.679, 7.126], [8.039, 4.219, 8.992], [0.894, 9.36, 4.659], [8.727, 1.168, 8.864], [1.593, 3.415, 2.137], [3.802, 0.456, 4.244], [8.893, 4.841, 5.222]], "N": [[5.491, 9.705, 8.002], [4.803, 4.395, 5.493], [7.709, 3.4, 4.821], [7.169, 8.387, 4.038], [8.574, 0.234, 4.257], [0.381, 0.176, 6.033], [1.564, 0.196, 0.975], [6.645, 0.593, 2.28], [7.416, 0.152, 9.71], [5.775, 7.252, 9.19]], "O": [[1.788, 5.478, 9.181], [5.705, 7.232, 6.287], [3.439, 0.368, 6.012], [3.009, 3.855, 3.036], [8.324, 6.243, 6.144], [2.092, 3.025, 8.281], [8.759, 6.333, 1.535], [4.344, 9.488, 3.226], [5.672, 0.542, 5.03], [8.536, 8.922, 1.603], [5.981, 3.596, 2.58], [2.045, 8.031, 4.714], [2.283, 3.044, 0.505], [2.386, 0.469, 8.301], [9.133, 2.862, 9.124], [9.263, 5.436, 8.697], [4.035, 1.505, 2.82], [5.659, 6.988, 1.518], [0.63, 2.268, 3.196], [2.463, 5.577, 5.147], [1.99, 0.256, 3.98], [6.782, 4.632, 10.137], [9.232, 1.167, 1.536], [0.489, 7.641, 0.521], [8.102, 8.847, 6.909], [4.912, 9.565, 0.448], [6.874, 5.743, 3.659], [8.238, 1.157, 7.091], [2.571, 7.785, 1.989], [4.702, 2.036, 7.38], [10.301, 0.435, 8.903], [2.249, 2.658, 5.61], [8.653, 3.894, 2.176], [4.839, 1.598, 0.217], [4.47, 6.925, 4.033], [8.587, 7.989, 9.331], [0.883, 8.338, 8.012], [10.167, 5.493, 4.144], [9.986, 8.106, 4.898], [3.991, 4.972, 0.327], [0.652, 6.12, 6.861], [7.033, 3.665, 7.582], [4.453, 4.532, 8.396], [3.439, 7.141, 7.154], [0.234, 9.373, 2.876], [9.706, 3.673, 6.397], [3.122, 7.575, 9.839], [0.871, 4.947, 1.7]], "Sc": [[2.097, 6.292, 0.693], [0.366, 4.365, 7.934], [9.491, 7.187, 7.642], [8.022, 2.131, 3.013], [1.485, 1.373, 9.863], [7.105, 5.101, 1.662], [4.352, 3.049, 1.581]]}}, "structure_relaxed_by_dft": {"cubic_cell_side_angstrom": 10.426, "positions_angstrom": {"Al": [[4.887, 0.318, 1.795], [4.16, 6.259, 5.674], [4.768, 7.868, 0.196], [5.501, 0.314, 9.621], [5.08, 0.418, 6.652], [7.196, 8.906, 8.689], [7.321, 7.607, 5.697], [9.756, 5.214, 2.421], [8.934, 10.326, 6.013], [1.074, 1.549, 4.867], [1.347, 8.915, 1.376], [4.922, 7.927, 7.722], [8.945, 8.883, 3.455], [6.179, 4.217, 4.244], [6.79, 10.209, 3.919], [7.911, 0.057, 1.074], [0.931, 10.038, 7.74], [2.968, 4.1, 9.435], [5.343, 5.508, 9.587], [9.158, 7.682, 0.51], [0.936, 6.573, 5.12], [2.876, 1.755, 7.148], [3.093, 4.006, 4.769], [3.325, 8.078, 3.496], [2.123, 7.079, 8.316], [6.026, 7.226, 3.226], [0.385, 0.69, 2.249], [8.141, 2.775, 6.452], [5.302, 3.678, 7.123], [8.035, 4.206, 8.99], [0.895, 9.351, 4.651], [8.713, 1.151, 8.863], [1.571, 3.415, 2.138], [3.781, 0.465, 4.233], [8.877, 4.833, 5.21]], "N": [[5.482, 9.699, 7.996], [4.797, 4.389, 5.484], [7.698, 3.381, 4.81], [7.17, 8.391, 4.037], [8.592, 0.235, 4.251], [0.379, 0.165, 6.037], [1.609, 0.208, 0.994], [6.648, 0.607, 2.279], [7.401, 0.141, 9.706], [5.786, 7.265, 9.185]], "O": [[1.785, 5.472, 9.169], [5.706, 7.218, 6.284], [3.426, 0.371, 5.999], [2.99, 3.851, 3.034], [8.321, 6.229, 6.143], [2.093, 3.016, 8.281], [8.755, 6.326, 1.526], [4.325, 9.493, 3.218], [5.666, 0.541, 5.021], [8.532, 8.914, 1.605], [5.958, 3.621, 2.565], [2.055, 8.031, 4.708], [2.255, 3.056, 0.501], [2.377, 0.464, 8.3], [9.121, 2.844, 9.125], [9.266, 5.418, 8.692], [4.04, 1.518, 2.824], [5.647, 6.989, 1.52], [0.603, 2.282, 3.204], [2.462, 5.576, 5.133], [1.953, 0.286, 3.971], [6.777, 4.633, 10.128], [9.256, 1.149, 1.524], [0.493, 7.639, 0.513], [8.096, 8.833, 6.901], [4.903, 9.571, 0.45], [6.884, 5.741, 3.665], [8.232, 1.152, 7.091], [2.58, 7.773, 1.978], [4.691, 2.037, 7.37], [10.285, 0.411, 8.898], [2.236, 2.66, 5.619], [8.651, 3.891, 2.175], [4.821, 1.614, 0.211], [4.475, 6.922, 4.032], [8.581, 7.977, 9.323], [0.883, 8.317, 8.013], [10.156, 5.483, 4.14], [9.993, 8.084, 4.884], [3.985, 4.97, 0.327], [0.656, 6.105, 6.854], [7.033, 3.671, 7.569], [4.446, 4.535, 8.388], [3.435, 7.126, 7.144], [0.249, 9.351, 2.862], [9.704, 3.66, 6.374], [3.124, 7.56, 9.827], [0.873, 4.957, 1.703]], "Sc": [[2.098, 6.273, 0.693], [0.37, 4.356, 7.917], [9.486, 7.171, 7.642], [8.054, 2.126, 3.013], [1.47, 1.367, 9.866], [7.095, 5.103, 1.659], [4.326, 3.065, 1.575]]}}, "run_times": ["melt and quench on the learned potential PET-MAD-S 1.6 (with VASP's single points, to correct its pressure), 6 runs (100 to 102 atoms): 5,392 to 9,258 s each on 4 vCPUs (AMD EPYC).", "r²SCAN+rVV10 relaxation in VASP, 6 runs (100 to 102 atoms): 224 to 802 s each on 16 vCPUs (AMD EPYC, Intel Xeon).", "r²SCAN response to a field in VASP, 4 runs (100 to 102 atoms): 989 to 1,575 s each on 16 vCPUs (AMD EPYC).", "r²SCAN+rVV10 force constants in VASP, 4 runs (100 to 102 atoms): 423 to 850 s each on 16 vCPUs (AMD EPYC, Intel Xeon).", "r²SCAN+rVV10 elastic constants in VASP, 6 runs (100 to 102 atoms): 674 to 1,337 s each on 16 vCPUs (AMD EPYC).", "HSE06 levels in VASP, 4 runs (100 to 102 atoms): 120 to 250 s each on 16 vCPUs (AMD EPYC, Intel Xeon).", "r²SCAN optical spectrum in VASP, 4 runs (100 to 102 atoms): 521 to 801 s each on 16 vCPUs (AMD EPYC)."]}